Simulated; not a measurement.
{"formula": "LaGa6", "space_group": "P4/nbm", "property": "Seebeck coefficient against doping and temperature", "of": {"carriers": "holes"}, "method": {"name": "Boltzmann equation at a constant relaxation time, on r²SCAN's bands with spin–orbit coupling", "program": "The DFT code and BoltzTraP2 26.3.1", "known_error": "In our tests on six undoped semimetals at 300 K, it had the wrong sign in four, and missed the measured coefficients by 9 to 177 μV/K. In later tests with the DFT code on ScAs and WSi₂, whose bands overlap by over 1 eV, it had the right signs, and missed their small coefficients by up to 7 μV/K. Our only test on a doped crystal whose bands overlap by over 0.1 eV in r²SCAN was Cu₃SbSe₄, which is really a semiconductor, and there it missed measured coefficients by up to 340 μV/K."}, "notes": ["Each mass is that of one parabolic band with as many holes and the same conductivity or Seebeck coefficient. Those are of the holes alone, and count the undoped crystal's own among them.", "The values without an axis are for grains of all orientations side by side.", "While one sign of carrier conducts, the coefficient depends on how the relaxation time changes with energy, and not on its length. The second set of values has scattering in proportion to the density of states, which in doped crystals missed measurements by more, nearly always falling short, and sometimes had the wrong sign. Among undoped semimetals it had the measured sign in CoSi, NbP, NbAs, TaAs and ScAs, but on r²SCAN's bands not in Fe₂VAl.", "Doping only moves the Fermi level in the static crystal's bands, which is crude at 10²¹ per cm³. Phonon drag and polarons are left out, and whether the crystal can be so doped or so heated isn't calculated.", "The remaining notes are on the crystal's structure and ground state.", "A real form can lie above another if it is made at high pressure or temperature. DFT can also misrank two forms, as r²SCAN puts rutile above anatase, and hcp Co above bcc."], "caution": "Some of these results are doubtful; see the notes after them.", "values": {"seebeck_coefficient_microvolt_per_K": null}, "structure": {"origin_choice": 2, "cell": {"a": 6.084, "c": 7.687}, "sites": [["La", "2c", 0.75, 0.25, 0], ["Ga", "4g", 0.25, 0.25, 0.161], ["Ga", "8m", 0.0186, 0.9814, 0.3422]], "relaxed_in": "r²SCAN", "starting_structure": "a calculated one from the Materials Project"}, "ground_state": {"method": "r²SCAN", "program": "dft", "energy_above_hull_meV_per_atom": 15, "magnetic_order": "none"}, "notes_on_the_results": {"notes": ["The interpolation misses further points by about 14 meV, which is more than our check allows. So the figures are only a guide, and aren't counted as this crystal's values.", "The undoped crystal's own electrons and holes change the coefficient by 10 μV/K or more up to 10²¹ per cm³ at 300 K, up to 10²¹ at 600 K and up to 10²¹ at 900 K, and the second set's often at heavier doping and lower temperature too. Those values, of which some even have their sign reversed, hang on the overlap, and on giving electrons and holes the same relaxation time. r²SCAN can close a real gap.", "The bands have an overlap of 1.42 eV, against an overlap of 1.40 eV without spin–orbit coupling. A narrow gap or an overlap can change much with the method, and these results with it. r²SCAN puts empty f bands too low and filled ones too high, so these results would be unreliable if the narrow f bands of La lay near a band edge, which this calculation doesn't tell.", "Within 0.3 eV of their top, the valence bands have maxima at a point near k = (0.5, 0.37, 0) (4 valleys) and at a point near k = (0.33, 0, 0.5) (4 valleys, 0.23 eV lower). Here k is in the reciprocal axes of the conventional cell. Valleys with a barrier of under 15 meV between them count as one.", "BoltzTraP2 interpolated the bands from 641 k-points that symmetry leaves distinct, and misses further points in and around the overlap by about 14 meV.", "If the real crystal has a gap, even HSE06 may leave it too narrow or closed, since the structure was relaxed without one, which can move the bonds that set it.", "The undoped values hang on the overlap, and the coefficient above all on the assumption that electrons and holes have the same relaxation time. At 300 and 600 K the two sets disagree even in its sign, so the bands alone don't settle it.", "The highest power factor is sought among the dopings of 10¹⁷ to 10²¹ per cm³ that give the coefficient the carriers' own sign, and leave the Fermi level within 0.5 eV of the overlap. At 300 K it is still rising at one of those limits. At 600 and 900 K there is no such doping. At 300 K its coefficient is under 100 μV/K in size, so the carriers' own conduction of heat would leave a poor thermoelectric.", "The remaining notes are on the crystal's structure and ground state.", "The crystal lies 15 meV per atom above another structure of this formula, one from our own calculations in space group C2/m."]}, "run_times": {"this_property": ["r²SCAN+SOC single point with band energies, 6 runs (14 atoms, 192 k-points): from 28 s (bands at 24 k-points) to 83 s (bands at 124 k-points) on 16 vCPUs (AMD EPYC), summing to 6.7 min.", "BoltzTraP2, band interpolation and Boltzmann transport (14 atoms, 20 bands, 641 irreducible k-points): 11 s on 4 vCPUs (AMD EPYC).", "BoltzTraP2, band interpolation and search for valleys (14 atoms, 20 bands, 641 irreducible k-points): 8 s on 4 vCPUs (AMD EPYC).", "Together these used 1.8 vCPU-hours."]}}